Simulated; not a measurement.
{"formula": "LaPt2Ge", "space_group": "Pnma", "property": "relaxed structure and formation energy", "method": {"name": "r²SCAN", "program": "our DFT code", "known_error": "On alloys and other crystals with few anions or none in our tests, it missed measured formation enthalpies by 0.05 eV per atom and volumes by 1.5% on average. Its competing phases and elements may have used any of our builds. Put on one zero, their energies agreed within 0.13 meV per atom in nine of ten, but about one magnetic run in fifty ended in another state."}, "notes": ["A learned potential took the relaxation's first steps, and DFT finished it. No distortion of lower symmetry was looked for, except any that an order of spins or orbitals brings, so the crystal may be unstable against one.", "The values with spin–orbit coupling rest on a further run, with no atom moved. All the others leave it out. In our tests on six compounds, our DFT code and VASP differed by 0.01 eV per atom on average in the coupling's effect on the formation energy.", "The hull is built from a list of measured and predicted phases of these elements, in the same method. Most of those were relaxed by a learned potential and then loosely by DFT, which in a few left the potential's cell as it was.", "In our tests the cohesive energies of 22 transition metals missed by 0.4 eV per atom on average, and a compound carries its elements' errors in proportion.", "The states at the Fermi level are averaged over about 0.1 eV.", "The formation energy is relative to double hcp La, fcc Pt and diamond Ge."], "values": {"formation_energy_eV_per_atom": -1.06, "energy_above_hull_meV_per_atom": 37, "cohesive_energy_eV_per_atom": 5.85, "band_gap_eV": 0.0, "states_at_fermi_level_per_eV_per_atom": 0.26, "unenhanced_sommerfeld_coefficient_mJ_per_K2_per_mol_of_atoms": 0.61, "density_g_per_cm3": 12.51, "volume_Å3_per_atom": 19.97, "magnetic_order": "none", "formation_energy_with_spin_orbit_eV_per_atom": -1.026, "band_gap_with_spin_orbit_eV": 0.0, "states_at_fermi_level_with_spin_orbit_per_eV_per_atom": 0.26, "dimensions_of_bonding": 3, "is_polar": false, "nearest_neighbours_Å": {"Pt–Ge": 2.54, "La–Pt": 3.07}, "neighbours": {"La": "8 Pt at 3.07 to 3.31 Å, 3 Ge (1 at 3.20, 1 at 3.22 and 1 at 3.24 Å) and 4 La (2 at 3.95 and 2 at 4.01 Å) [2 more Ge at 3.75 Å]", "Pt": "3 Ge (1 at 2.54, 1 at 2.59 and 1 at 2.77 Å), 4 Pt (1 at 2.76, 1 at 3.01 and 2 at 3.26 Å) and 4 La at 3.07 to 3.31 Å", "Ge": "6 Pt (2 at 2.54, 2 at 2.59 and 2 at 2.77 Å) and 3 La (1 at 3.20, 1 at 3.22 and 1 at 3.24 Å) [2 more La at 3.75 Å]"}, "lowest_mixture_of_other_formulas": [{"formula": "LaPt2Ge2", "space_group": "P2_1/c", "share_of_atoms": 0.547, "formation_energy_eV_per_atom": -1.045, "structure_is_from": "the Materials Project"}, {"formula": "La7Pt16", "space_group": "I-42m", "share_of_atoms": 0.359, "formation_energy_eV_per_atom": -1.148, "structure_is_by_analogy": true}, {"formula": "LaPtGe", "space_group": "I4_1md", "share_of_atoms": 0.094, "formation_energy_eV_per_atom": -1.206, "structure_is_from": "the Materials Project"}], "energy_above_that_mixture_meV_per_atom": 37}, "structure": {"cell": {"a": 7.679, "b": 6.952, "c": 5.987}, "sites": [["La", "4c", 0.0259, 0.25, 0.1531], ["Pt", "8d", 0.1795, 0.0514, 0.5806], ["Ge", "4c", 0.3719, 0.25, 0.85]], "relaxed_in": "r²SCAN", "before_relaxation": {"source": "a calculated one from the Alexandria database", "space_group": "Pnma", "cell": {"a": 7.717, "b": 7.026, "c": 5.969}, "sites": [["La", "4c", 0.0264, 0.25, 0.1512], ["Pt", "8d", 0.1809, 0.0513, 0.582], ["Ge", "4c", 0.3749, 0.25, 0.8513]]}}, "notes_on_the_results": {"notes": ["Another structure of this formula, one built by analogy with a form of LaRh₂Ge, in space group Cmcm, lies 25 meV per atom below the crystal. That structure has a formation energy of −1.085 eV per atom and 20.7 Å³ per atom, and is listed with 8 atoms in its primitive cell. On its own mesh of k-points, that structure's gap is zero in r²SCAN.", "The relaxed crystal is itself among the listed phases, one from Alexandria.", "No lower state came from starting with parallel spins.", "It has no gap, as the valence and conduction bands overlap, by at least 0.45 eV.", "With spin–orbit coupling it has no gap, as the valence and conduction bands overlap by at least 0.36 eV. Without it there is none, as they overlap by at least 0.45 eV. The two overlaps come from different k-points, so a change in them needn't all be the coupling's."]}, "run_times": {"relaxation_and_ground_state": ["The learned potential PET-MAD, first guess at the structure, which DFT may not use (16 atoms): 13 s on 4 vCPUs (AMD EPYC).", "Our DFT code, r²SCAN single point, 5 runs (16 atoms): from 17 s (36 k-points, spin-polarised) to 73 s (300 k-points) on 4 vCPUs, summing to 2.6 min.", "Our DFT code, r²SCAN relaxation (16 atoms, 120 k-points, 6 steps): 22 s on 16 vCPUs (AMD EPYC).", "Our DFT code, r²SCAN single point with band energies, 2 runs (16 atoms, 160 k-points): 22 s (bands at 150 k-points) and 25 s (bands at 37 k-points) on 16 vCPUs (AMD EPYC).", "Our DFT code, r²SCAN single point with band energies (16 atoms, 160 k-points, bands at 428 k-points): 4 s on one H100 GPU.", "Our DFT code, r²SCAN single point with band energies (16 atoms, 160 k-points, bands at 41 k-points): 49 s on 4 vCPUs (AMD EPYC).", "Our DFT code, r²SCAN single point with density of states (16 atoms, 64 k-points, 512-point k-mesh for the density of states): 51 s on 4 vCPUs (Intel Xeon 6975P-C).", "Our DFT code, r²SCAN+SOC single point with density of states (16 atoms, 64 k-points, 512-point k-mesh for the density of states): 57 s on 16 vCPUs (AMD EPYC).", "Our DFT code, r²SCAN+SOC single point with band energies (16 atoms, 64 k-points, bands at 14 k-points): 21 s on 16 vCPUs (AMD EPYC).", "Together these used 57 vCPU-minutes and 4 s of an H100."]}}